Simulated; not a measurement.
{"formula": "ZrTiZn4", "space_group": "Pmmm", "property": "magnetic ordering temperature, exchange couplings and magnons", "method": {"name": "r²SCAN linear response, with a classical Monte Carlo", "program": "The DFT code and UppASD 6.0.2"}, "notes": ["The spins are turned slightly, with all the electrons free to relax, and the energy is mapped on E = −Σ J e·e over pairs of unit vectors, so a positive J favours parallel spins.", "The response is on a k-mesh of 512 points, with 132 empty bands and a smearing of 0.1 eV.", "The Curie–Weiss temperature is much rougher than an ordering temperature, and can have the wrong sign where couplings compete.", "A coupling's neighbours are the number of such pairs that an atom of its first site has, on average.", "The remaining notes are on the crystal's structure and ground state.", "r²SCAN can give a metal moments that are too large, or that the real one lacks, and can choose the wrong order."], "caution": "Some of these results are doubtful; see the notes after them.", "structure": {"cell": {"a": 3.024, "b": 4.275, "c": 7.43}, "sites": [["Zr", "1a", 0, 0, 0], ["Ti", "1g", 0, 0.5, 0.5], ["Zn", "2s", 0.5, 0, 0.3389], ["Zn", "2t", 0.5, 0.5, 0.1735]], "relaxed_in": "r²SCAN", "starting_structure": "a calculated one from the Alexandria database"}, "values": {"neel_temperature_K": 123, "mean_field_temperature_K": 162, "curie_weiss_temperature_K": 79, "model_keeps_the_order": true, "magnon_bandwidth_meV": 142, "fastest_magnon_speed_km_per_s": 35, "slowest_magnon_speed_km_per_s": 19, "mean_spins_with_what_they_induce_μB": {"Ti": 0.82}, "chief_couplings": [{"pair": "Ti–Ti", "distance_Å": 3.02, "neighbours": 2, "spins": "parallel", "J_meV": 8.8}, {"pair": "Ti–Ti", "distance_Å": 4.27, "neighbours": 2, "spins": "opposed", "J_meV": -3.3}, {"pair": "Ti–Ti", "distance_Å": 6.05, "neighbours": 2, "spins": "parallel", "J_meV": 2.9}, {"pair": "Ti–Ti", "distance_Å": 7.43, "neighbours": 2, "spins": "opposed", "J_meV": -0.9}, {"pair": "Ti–Ti", "distance_Å": 9.07, "neighbours": 2, "spins": "parallel", "J_meV": 2.6}, {"pair": "Ti–Ti", "distance_Å": 9.07, "neighbours": 4, "spins": "parallel", "J_meV": 0.0}, {"pair": "Ti–Ti", "distance_Å": 9.09, "neighbours": 8, "spins": "parallel", "J_meV": 0.31}]}, "ground_state": {"method": "r²SCAN", "program": "dft", "energy_above_hull_meV_per_atom": 66, "magnetic_order": "antiferromagnetic"}, "notes_on_the_results": {"notes": ["In this calculation it is a metal.", "All of one atom's couplings add up to: Ti +41.8 meV. In such a sum each counts as positive where it favours this order. The model fades them out between 7 and 14 Å, and each sum is of the faded ones, though the chief couplings are given whole. In the model, parallel spins lie 11 meV per spin above this order, with the structure held.", "In the model this order is stable against every small turn, so no spiral, canting or other order lies lower.", "Moments this small change their size as they turn, which the model leaves out, so the temperatures may be wrong by a factor of two or more.", "The magnons are from linear spin-wave theory without anisotropy. The higher magnons would be broadened by the electrons' spin flips. The model holds these small moments at a fixed size, so its magnons may be far off.", "The remaining notes are on the crystal's structure and ground state.", "The crystal lies 66 meV per atom above another structure of this formula, one from Alexandria in space group F-43m."]}, "run_times": {"this_property": ["r²SCAN single point (12 atoms, 80 k-points, spin-polarised, light settings): 9 s on 4 vCPUs (AMD EPYC).", "r²SCAN single point with exchange couplings (12 atoms, 512 k-points, spin-polarised): 20 min on 16 vCPUs (AMD EPYC).", "UppASD, classical Heisenberg Monte Carlo temperature scan with the model's ground state and spin waves (2 spins and 108 couplings per cell, supercells of some thousands of spins): 25 s on 16 vCPUs (AMD EPYC).", "Together these used 5.4 vCPU-hours."]}}